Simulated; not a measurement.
{"formula": "Bi2NiRhO8", "space_group": "P2/m", "property": "band gap", "method": {"name": "HSE06, without phonons or spin–orbit coupling", "program": "dft", "known_error": "In our tests on 44 magnetic insulators of 3d metals, HSE06 missed the measured gap, mostly an edge of absorption, by 0.7 eV on average, and was usually too wide."}, "notes": ["Whether the gap is direct is judged in the zone of the magnetic cell, which is twice as large as the crystal's primitive cell and folds its bands.", "Spin–orbit coupling, which is left out, may narrow or close this gap.", "In our tests on 266 insulators with bismuth, it took 0.45 eV off the gap in the median, and up to 1.7.", "HSE06 with spin–orbit coupling isn't set up here for magnets.", "An atomic sphere holds only a third to three quarters of a 4d or 5d ion's spin.", "The remaining notes are on the crystal's structure and ground state.", "The magnetic orders were compared without spin–orbit coupling, which is strong on Rh, and can change which is lowest.", "r²SCAN+U can choose the wrong magnetic order, or give one to a crystal that really has none."], "caution": "Some of these results are doubtful; see the notes after them.", "values": {"band_gap_eV": 0.98, "gap_type": "direct", "least_direct_gap_eV": 0.98, "band_gap_with_spin_orbit_eV": null, "sizes_of_the_largest_moments_within_atomic_spheres_μB": {"Ni": 1.68, "Rh": 0.58}}, "structure": {"cell": {"a": 4.673, "b": 6.614, "c": 4.68, "beta": 90.5}, "sites": [["Bi", "2i", 0, 0.2458, 0], ["Ni", "1g", 0.5, 0, 0.5], ["Rh", "1h", 0.5, 0.5, 0.5], ["O", "2m", 0.2047, 0, 0.8001], ["O", "2n", 0.2104, 0.5, 0.7955], ["O", "4o", 0.3132, 0.2589, 0.3194]], "relaxed_in": "r²SCAN+U (U = 2.4 eV on Ni)", "starting_structure": "a calculated one from the Alexandria database"}, "ground_state": {"method": "r²SCAN+U", "program": "dft", "energy_above_hull_meV_per_atom": 73, "band_gap_eV": 0.0, "band_gap_with_spin_orbit_eV": 0.0, "magnetic_order": "antiferromagnetic"}, "notes_on_the_results": {"notes": ["HSE06 can hold up moments and open a false gap in a compound of a 4d or 5d metal that is really a metal, as many ruthenates and molybdates are.", "The structure was relaxed as a metal's, since r²SCAN+U leaves it no gap.", "The remaining notes are on the crystal's structure and ground state.", "The crystal's structure is within 0.1 Å of space group Cmmm.", "The crystal comes out as a metal with its U, which suits insulators: a U favours moments, and an order of charges or orbitals that would open a gap can be missed."]}, "run_times": {"this_property": ["HSE06 single point with band energies, 2 runs (24 atoms, 64 k-points, spin-polarised): 71 s (bands at 1 k-point) and 1.7 min (bands at 5 k-points) on 16 vCPUs (AMD EPYC).", "HSE06 single point with band energies (24 atoms, 64 k-points, bands at 1 k-point, spin-polarised): 64 s on 32 vCPUs (AMD EPYC).", "PBEsol+U single point, 5 runs (24 atoms, 12 k-points, spin-polarised): 8 to 14 s each on 4 vCPUs (AMD EPYC), summing to 54 s.", "PBEsol+U search for the lowest filling of the orbitals (24 atoms, 12 k-points, spin-polarised, light settings): 53 s on 4 vCPUs (AMD EPYC).", "Together these used 88 vCPU-minutes."]}}